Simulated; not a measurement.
{"formula": "La2Rh4ZnSn3", "space_group": "P-4m2", "property": "orbital make-up of the electronic states", "method": {"name": "r²SCAN, with Löwdin's projections of the states", "program": "our DFT code", "known_error": "In our tests on 61 crystals, our DFT code and VASP agreed within 0.05 eV on a centre and 1 point on a share nine times in ten, but another choice of orbitals often changes a share by 10 to 60% of itself, and typically moves a centre by 0.1 eV, or by 0.3 for an early metal's d and 0.7 for a metal's p."}, "notes": ["Our DFT code projects the states on free atoms' orbitals, made orthogonal by Löwdin's method, and our own script averages over energy, so counts and shares are approximate.", "A shell's centre is the mean energy of the middle 80% of its filled states, over all its element's atoms, and its marks are the means around their 10% and 90% points. Its count includes its share of the bonds, so a formally empty shell has one too.", "In our tests against measurement (in arXiv:1505.05245 and arXiv:2007.11150), r²SCAN put the d states of Zn and Cd 1.6 to 3.2 eV too high.", "Energies are from the Fermi level, and states are counted down to −12 eV, or −17 for La 5d, Zn 3d, Sn 5s and Sn 5p. A shell may have gaps between its marks, so its centre is a mean and needn't be a level. Weight in a distant band can pull a mark far out, and the centre too.", "Densities of states are of both spins, and are converged to about 5%, except beside narrow peaks and in dips. Those at the Fermi level are averaged over about 0.1 eV, so beside a steep edge they take in its tail.", "The rest of the states lies in shells that aren't named, such as most elements' outer s, or in no orbital, as between the atoms. Most metals' empty p shells aren't projected on, so their neighbours' counts and shares take in part of that weight.", "The d shell of La is wide enough to take in part of the neighbours' states, so its weight in the filled states and at the Fermi level can be too high.", "The f shell of La is empty in the free atom, so its count is mixed in from other states, and its weight in the filled states and at the Fermi level depends much on the projection.", "These states are calculated without spin–orbit coupling, which would split Sn 5p."], "structure": {"cell": {"a": 4.439, "c": 10.72}, "sites": [["La", "2g", 0, 0.5, 0.2539], ["Rh", "1a", 0, 0, 0], ["Rh", "1b", 0.5, 0.5, 0], ["Rh", "2g", 0, 0.5, 0.6275], ["Zn", "1c", 0.5, 0.5, 0.5], ["Sn", "1d", 0, 0, 0.5], ["Sn", "2g", 0, 0.5, 0.87]], "relaxed_in": "r²SCAN", "starting_structure": "a calculated one from the Alexandria database"}, "values": {"filled_shells": {"La 5d": {"electrons_per_atom": 2.0, "centre_eV": -2.44, "lower_mark_eV": -6.6, "upper_mark_eV": -0.3}, "La 4f": {"electrons_per_atom": 0.2, "centre_eV": -1.7, "lower_mark_eV": -4.3, "upper_mark_eV": -0.2}, "Rh 4d": {"electrons_per_atom": 8.5, "centre_eV": -2.41, "lower_mark_eV": -4.0, "upper_mark_eV": -1.2}, "Zn 3d": {"electrons_per_atom": 10.0, "centre_eV": -7.21, "lower_mark_eV": -7.3, "upper_mark_eV": -7.0}, "Sn 5s": {"electrons_per_atom": 1.3, "centre_eV": -8.0, "lower_mark_eV": -8.9, "upper_mark_eV": -3.9}, "Sn 5p": {"electrons_per_atom": 2.7, "centre_eV": -3.06, "lower_mark_eV": -4.8, "upper_mark_eV": -0.6}}, "states_at_the_fermi_level_per_eV_per_atom": 0.69, "mean_states_per_eV_per_atom_in_ranges_from_the_fermi_level": {"−1.5 to 0 eV": 0.57, "−0.3 to 0 eV": 0.56, "0 to 0.3 eV": 0.75, "0 to 1.5 eV": 0.59}, "shares_at_the_fermi_level_percent": {"Rh 4d": 32, "La 5d": 28, "Sn 5p": 26, "La 4f": 3, "Sn 5s": 2, "the rest": 9}, "states_at_the_fermi_level_per_eV_per_atom_of_its_element": {"La 5d": 0.95, "La 4f": 0.11, "Rh 4d": 0.56, "Zn 3d": 0.014, "Sn 5s": 0.042, "Sn 5p": 0.59}}, "ground_state": {"method": "r²SCAN", "program": "our DFT code", "energy_above_hull_meV_per_atom": 27, "magnetic_order": "none"}, "notes_on_the_results": {"notes": ["Within 1.5 eV of the Fermi level the density of states, per eV and atom and averaged over about 0.1 eV, is highest (1.19) at the lower end of that range. Within 1.5 eV of the Fermi level it is lowest (0.38) at +1.25 eV."]}, "run_times": {"this_property": ["Our DFT code, r²SCAN single point with density of states (10 atoms, 256 k-points, 1,350-point k-mesh for the density of states): 39 s on 16 vCPUs (AMD EPYC)."]}}